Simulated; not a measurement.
{"formula": "CaIrF6", "space_group": "Fm-3m", "property": "orbital make-up of the electronic states", "method": {"name": "r²SCAN, with Löwdin's projections of the states", "program": "our DFT code", "known_error": "In our tests on 61 crystals, our DFT code and VASP agreed within 0.05 eV on a centre and 1 point on a share nine times in ten, but another choice of orbitals often changes a share by 10 to 60% of itself, and typically moves a centre by 0.1 eV, or by 0.3 for an early metal's d and 0.7 for a metal's p."}, "notes": ["Our DFT code projects the states on free atoms' orbitals, made orthogonal by Löwdin's method, and our own script averages over energy, so counts and shares are approximate.", "A shell's centre is the mean energy of the middle 80% of its filled states, over all its element's atoms, and its marks are the means around their 10% and 90% points. Its count includes its share of the bonds, so a formally empty shell has one too.", "What a shell has below the lowest energy that is counted, as in the 2s bands of N, O and F, is left out, so its count can be short.", "Energies are from the valence-band top, and states are counted down to −12 eV. A shell may have gaps between its marks, so its centre is a mean and needn't be a level. Weight in a distant band can pull a mark far out, and the centre too.", "The shares of the highest filled and the lowest empty state are means over any states that are degenerate with them. Those within 0.3 eV can differ, since a flatter band nearby can outweigh that state.", "The rest of the states lies in shells that aren't named, such as most elements' outer s, or in no orbital, as between the atoms. Most metals' empty p shells aren't projected on, so their neighbours' counts and shares take in part of that weight.", "The empty d shell of Ca is projected on for the shares, and not for the counts.", "The d shell of Ca is wide enough to take in part of the neighbours' states, so its weight in the filled states can be too high.", "These states are calculated without spin–orbit coupling, which would split Ir 5d, and could mix or swap the make-up of the band edges.", "The remaining notes are on the crystal's structure and ground state.", "The ground state's two gaps alone don't show whether spin–orbit coupling has inverted the bands.", "With spin–orbit coupling a gap in r²SCAN is usually too narrow, unless the bands are inverted, so it needn't be nearer the real one than the gap without.", "The magnetic orders were compared without spin–orbit coupling, which is strong on Ir, and can change which is lowest.", "r²SCAN can choose the wrong magnetic order, or give one to a crystal that really has none."], "caution": "The crystal's structure or ground state is in some doubt; see the notes after the results.", "structure": {"cell": {"a": 8.355}, "sites": [["Ca", "4a", 0, 0, 0], ["Ir", "4b", 0.5, 0.5, 0.5], ["F", "24e", 0.2681, 0, 0]], "relaxed_in": "r²SCAN", "starting_structure": "a calculated one from the Alexandria database"}, "values": {"filled_shells": {"Ir 5d": {"electrons_per_atom": 6.4, "centre_eV": -3.32, "lower_mark_eV": -7.3, "upper_mark_eV": -0.1}, "F 2p": {"electrons_per_atom": 5.6, "centre_eV": -4.63, "lower_mark_eV": -6.8, "upper_mark_eV": -2.9}}, "shares_within_0.3_eV_of_the_valence_band_top_percent": {"Ir 5d": 67, "F 2p": 32, "Ca 3d": 1, "the rest": 1}, "shares_within_0.3_eV_of_the_conduction_band_bottom_percent": {"Ir 5d": 72, "F 2p": 26, "Ca 3d": 1, "the rest": 1}, "shares_of_the_highest_filled_state_percent": {"Ir 5d": 65, "F 2p": 34, "the rest": 1}, "shares_of_the_lowest_empty_state_percent": {"Ir 5d": 74, "F 2p": 22, "Ca 3d": 4, "the rest": 1}, "other_spins_edge_below_the_valence_band_top_eV": 0.26, "other_spins_edge_above_the_conduction_band_bottom_eV": 2.66, "top_and_bottom_have_opposite_spins": false}, "ground_state": {"method": "r²SCAN", "program": "our DFT code", "energy_above_hull_meV_per_atom": 14, "magnetic_order": "ferromagnetic", "kind_of_order_is_decided_in_this_method": false}, "notes_on_the_results": {"notes": ["The remaining notes are on the crystal's structure and ground state.", "The crystal lies 14 meV per atom above another structure of this formula, one built by analogy with a form of CaRhF₆, in space group R-3.", "The magnetic order is undecided, since the lowest states are too close to rank with confidence.", "The gap depends on the order: in r²SCAN and on the same k-points, another state, with opposed spins and no net moment, has a gap that is 0.08 eV wider.", "A distortion to a lower symmetry shifts atoms by up to 0.04 Å, which is averaged out in the structure that is given.", "Without a U, the gap in r²SCAN of a compound with moments on an open d shell can be several times too narrow.", "Spin–orbit coupling takes the ground state's largest spin moment from 0.51 to 0.03 μB."]}, "run_times": {"this_property": ["Our DFT code, r²SCAN single point with density of states, 2 runs (16 atoms, 100 k-points, 700-point k-mesh for the density of states, spin-polarised): 28 to 36 s each on 16 vCPUs (AMD EPYC).", "Of these, the runs added for the analysis of the shells (methods run: r²SCAN) used 9.6 vCPU-minutes.", "Of these, the runs added for the analysis of the band edges (methods run: r²SCAN) used 7.5 vCPU-minutes.", "A calculation may also rest on runs that weren't added for it."]}}